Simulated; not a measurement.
{"formula": "Sr2HfZrO6", "space_group": "Fm-3m", "property": "Seebeck coefficient against doping and temperature", "of": {"carriers": "electrons"}, "method": {"name": "Boltzmann equation at a constant relaxation time, on r²SCAN's bands with spin–orbit coupling", "program": "The DFT code and BoltzTraP2 26.3.1", "known_error": "In our only tests with gaps over 1 eV in r²SCAN, on three oxides and TiCoSb, whose gaps reach 2.2 eV, it fell short of all 14 measured coefficients, typically by a third."}, "notes": ["BoltzTraP2 interpolated the bands from 77 k-points that symmetry leaves distinct, and misses further points near the edges by about 1 meV.", "Each mass is that of one parabolic band with as many electrons and the same conductivity or Seebeck coefficient.", "While one sign of carrier conducts, the coefficient depends on how the relaxation time changes with energy, and not on its length. The second set of values has scattering in proportion to the density of states, which in doped crystals missed measurements by more, nearly always falling short, and sometimes had the wrong sign.", "Doping only moves the Fermi level in the static crystal's bands, which is crude at 10²¹ per cm³. Phonon drag and polarons are left out, and whether the crystal can be so doped or so heated isn't calculated.", "The remaining notes are on the crystal's structure and ground state.", "The gap in r²SCAN is typically 20 to 30% too narrow, by our tests."], "structure": {"cell": {"a": 8.265}, "sites": [["Sr", "8c", 0.25, 0.25, 0.25], ["Hf", "4a", 0, 0, 0], ["Zr", "4b", 0.5, 0.5, 0.5], ["O", "24e", 0.2491, 0, 0]], "relaxed_in": "r²SCAN", "starting_structure": "a calculated one from the Materials Project"}, "values": {"net_doping_per_cm3": [1e+18, 1e+19, 1e+20, 1e+21], "seebeck_coefficient_microvolt_per_K": {"300 K": [-495, -301, -134, -46], "600 K": [-605, -408, -222, -88], "900 K": [-672, -474, -282, -124]}, "seebeck_coefficient_with_scattering_by_density_of_states_microvolt_per_K": {"300 K": [-431, -239, -85, -24], "600 K": [-533, -336, -156, -47], "900 K": [-595, -398, -209, -71]}, "conductivity_over_relaxation_time_1e18_per_ohm_m_s": {"300 K": [0.049, 0.49, 4.7, 45], "600 K": [0.047, 0.47, 4.6, 44], "900 K": [0.046, 0.46, 4.5, 44]}, "fermi_level_above_the_conduction_band_bottom_eV": {"300 K": [-0.08, -0.02, 0.07, 0.29], "600 K": [-0.22, -0.1, 0.03, 0.27], "900 K": [-0.39, -0.21, -0.02, 0.26]}, "conductivity_mass_in_electron_masses": {"300 K": [0.58, 0.58, 0.6, 0.63], "600 K": [0.6, 0.6, 0.61, 0.64], "900 K": [0.62, 0.62, 0.62, 0.65]}, "seebeck_mass_in_electron_masses": {"300 K": [1.0, 1.0, 1.1, 1.5], "600 K": [1.2, 1.2, 1.3, 1.5], "900 K": [1.3, 1.3, 1.4, 1.6]}, "highest_power_factor_over_relaxation_time_1e10_W_per_m_K2_s": {"300 K": 9.6, "600 K": 34, "900 K": 67}, "doping_at_that_power_factor_per_cm3": {"300 K": 7e+20, "600 K": 1e+21, "900 K": 1e+21}, "seebeck_coefficient_at_that_power_factor_microvolt_per_K": {"300 K": -57, "600 K": -88, "900 K": -124}, "with_a_coefficient_of_at_least_100_microvolt_per_K": {"highest_power_factor_over_relaxation_time_1e10_W_per_m_K2_s": {"300 K": 8.9, "600 K": 34}, "doping_at_that_power_factor_per_cm3": {"300 K": 2e+20, "600 K": 7e+20}, "seebeck_coefficient_at_that_power_factor_microvolt_per_K": {"300 K": -100, "600 K": -101}}, "gap_of_these_bands_eV": 4.06}, "ground_state": {"method": "r²SCAN", "program": "dft", "energy_above_hull_meV_per_atom": 45, "magnetic_order": "none"}, "notes_on_the_results": {"notes": ["The bands have a gap of 4.06 eV, against a gap of 4.11 eV without spin–orbit coupling.", "Within 0.3 eV of their bottom, the conduction bands have minima at Γ (one valley, shared by 2 bands) and at Γ (one valley, 0.15 eV higher).", "The highest power factor is sought among the dopings of 10¹⁷ to 10²¹ per cm³ that give the coefficient the carriers' own sign, and leave the Fermi level within 0.5 eV of the gap. At 600 and 900 K it is still rising at one of those limits. At 300 and 600 K its coefficient is under 100 μV/K in size, so the carriers' own conduction of heat would leave a poor thermoelectric.", "The remaining notes are on the crystal's structure and ground state.", "Another structure of this formula, one from our own calculations in space group P2_1/c, lies 45 meV per atom below the crystal."]}, "run_times": {"this_property": ["r²SCAN+SOC single point with band energies, 2 runs (10 atoms, 4×4×4 k-mesh): 15 s (bands at 18 k-points) and 18 s (bands at 20 k-points) on 4 vCPUs (Intel Xeon).", "r²SCAN+SOC single point with band energies (10 atoms, 4×4×4 k-mesh, bands at 63 k-points): 12 s on 16 vCPUs (Intel Xeon).", "BoltzTraP2, band interpolation and Boltzmann transport (10 atoms, 12 bands, 77 irreducible k-points): 6 s on 4 vCPUs (AMD EPYC).", "BoltzTraP2, band interpolation and search for valleys (10 atoms, 12 bands, 77 irreducible k-points): 3 s on 4 vCPUs (AMD EPYC).", "Together these used 6.0 vCPU-minutes."]}}